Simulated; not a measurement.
{"formula": "Ag2Ti2P2S11", "space_group": "Pnma", "property": "effective masses", "method": {"name": "r²SCAN+rVV10 without spin–orbit coupling or phonons, as the bare bands' conductivity masses, averaged over each edge's carriers at 300 K", "program": "The DFT code and BoltzTraP2 26.3.1"}, "notes": ["The layers lie in the ab plane.", "A carrier's mass is the harmonic mean over directions.", "The distance to the next band is the least at one k-point, among the states within 0.1 eV of the edge.", "Coordinates of k are in the reciprocal axes of the conventional cell.", "The remaining notes are on the crystal's structure and ground state.", "r²SCAN+rVV10 puts Cu's and Ag's filled d levels too high, so such a compound's gap is typically 0.6 to 1.1 eV too narrow, and can close."], "caution": "Some of these results are doubtful; see the notes after them.", "structure": {"cell": {"a": 8.496, "b": 6.83, "c": 24.084}, "sites": [["Ag", "4c", 0.0997, 0.25, 0.1942], ["Ag", "4c", 0.1082, 0.25, 0.6928], ["Ti", "8d", 0.2446, 0.5044, 0.9218], ["P", "4c", 0.0012, 0.25, 0.847], ["P", "4c", 0.4954, 0.25, 0.1509], ["S", "4c", 0.1404, 0.25, 0.4842], ["S", "4c", 0.2394, 0.25, 0.343], ["S", "4c", 0.2448, 0.25, 0.8453], ["S", "4c", 0.259, 0.25, 0.9848], ["S", "4c", 0.3799, 0.25, 0.4824], ["S", "4c", 0.3872, 0.25, 0.2254], ["S", "4c", 0.3945, 0.25, 0.7272], ["S", "8d", 0.0399, 0.5035, 0.1068], ["S", "8d", 0.043, 0.0037, 0.6075]], "relaxed_in": "r²SCAN+rVV10", "starting_structure": "a calculated one from the Materials Project"}, "values": {"electron_mass_mₑ": 1.5, "electron_masses_by_direction_mₑ": {"along b": 0.51, "along a": 14, "along c": 50}, "electron_mass_within_layers_mₑ": 0.98, "electron_density_of_states_mass_mₑ": 3.2, "effective_density_of_conduction_states_at_300_K_per_cm3": 1.4e+20, "conduction_bottom_at": "Γ", "distance_to_the_next_conduction_band_eV": 0.0, "hole_mass_mₑ": 1.3, "hole_masses_by_direction_mₑ": {"along b": 0.49, "along a": 5.3, "along c": 9.7}, "hole_mass_within_layers_mₑ": 0.9, "hole_density_of_states_mass_mₑ": 2.8, "effective_density_of_valence_states_at_300_K_per_cm3": 1.2e+20, "valence_top_at": "near k = (0.4, 0, 0)", "distance_to_the_next_valence_band_eV": 0.0}, "ground_state": {"method": "r²SCAN+rVV10", "program": "dft", "energy_above_hull_meV_per_atom": 0, "magnetic_order": "none"}, "notes_on_the_results": {"notes": ["The gap of these bands, 0.80 eV, is well under HSE06's with spin–orbit coupling, 1.58, so their edges may be other states than the real ones, or have other shapes."], "on_the_method": {"known_error": "These bands' gap is far from HSE06's, which our tests don't cover, and a light band's mass can then be off by a factor of two or more."}}, "run_times": {"this_property": ["r²SCAN+rVV10 single point with band energies, 7 runs (68 atoms, 18 k-points): from 18 s (bands at 1 k-point) to 5.8 min (bands at 320 k-points) on 16 vCPUs (AMD EPYC), summing to 19 min.", "BoltzTraP2, band interpolation and Boltzmann transport (68 atoms, 14 bands, 421 irreducible k-points): 4 s on 4 vCPUs (AMD EPYC).", "Together these used 5.0 vCPU-hours."]}}